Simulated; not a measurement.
{"formula": "Ni3Al", "space_group": "Pm-3m", "property": "sound speeds, the Debye temperature, and rough estimates of the thermal conductivity", "method": {"name": "Christoffel's equation for sound, starting from the crystal as relaxed in vdW-DF-cx", "program": "VASP 6.6.1", "run_in": "vdW-DF-cx", "by_quantity": ["Debye temperature, longitudinal speed of sound, transverse speed of sound: vdW-DF-cx, from the elastic constants"], "in_general": "The elastic constants, from strained cells in the ground state's own method, give the speeds and the Debye temperature. Cahill's model gives the conductivity of a glass, and Slack's formula a rough one for the crystal, with no scattering calculated and the anharmonicity guessed from Poisson's ratio. In our test on 51 measured crystals, with r²SCAN's elastic constants, Slack's was typically off by a factor of 2.6, either way. The ground state's own program gives the stresses. Our own scripts fit the elastic constants to them, and apply the published formulas."}, "structure": {"cell": {"a": 3.529}, "sites": [["Ni", "3c", 0, 0.5, 0.5], ["Al", "1a", 0, 0, 0]], "relaxed_in": "vdW-DF-cx", "starting_structure": "a calculated one from the Materials Project"}, "values": {"longitudinal_sound_speed_of_a_polycrystal_in_km/s": 6.51, "shear_sound_speed_of_a_polycrystal_in_km/s": 3.51, "Debye_mean_of_the_sound_speeds_in_km/s": 3.85, "highest_sound_speed_in_any_direction_in_km/s": 7.1, "lowest_sound_speed_in_any_direction_in_km/s": 2.6, "acoustic_impedance_of_a_polycrystal_in_MRayl": 49.9, "Debye_temperature_from_the_elastic_constants_in_K": 515, "least_lattice_thermal_conductivity_at_300_K_by_Cahill's_model_in_W/(m_K)": 1.25, "lattice_thermal_conductivity_at_300_K_by_Slack's_formula_in_W/(m_K)": null}, "notes_on_the_results": {"notes": ["Sound, from the elastic constants by VASP's vdW-DF-cx: in a polycrystal 6.51 km/s lengthwise and 3.51 in shear, from a bulk modulus of 199 GPa, a shear modulus of 94.4 GPa and a density of 7.67 g/cm³. Its acoustic impedance is 49.9 MRayl.", "The three waves' speeds in km/s are 5.91, 4.29 and 4.29 along a. Over all directions they range from 2.60 to 7.10.", "Debye temperature: 515 K, from a mean speed of 3.85 km/s, which is over the single crystal's directions and weights the slowest waves most.", "Cahill's model gives 1.25 W/(m K) at 300 K for the conductivity that its lattice would have as a glass, which is roughly the least that it could have.", "In vdW-DF-cx it is a metal, whose electrons carry and scatter heat, so Slack's estimate is left out."]}, "run_times": {"this_calculation": ["The learned potential PET-OMat, finite-difference Hessian to precondition DFT's relaxation, 3 runs (4 atoms): 1 s each on 4 vCPUs (AMD EPYC), summing to 3 s.", "VASP, vdW-DF-cx relaxation in a fixed cell for the elastic constants, 3 runs (4 atoms, 21×21×21 k-mesh, spin-polarised, 1 step): 98 s to 15 min each on 16 vCPUs, summing to 28 min.", "Together these used 7.5 vCPU-hours."]}}